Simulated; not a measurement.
{"formula": "YCrAl11", "space_group": "C2/m", "property": "relaxed structure and formation energy", "method": {"name": "r²SCAN", "program": "dft", "known_error": "On magnetic metals in our tests, it missed measured formation enthalpies by 0.08 eV per atom and volumes by 2% on average. Its competing phases and elements may have used any of our builds. Put on one zero, their energies agreed within 0.13 meV per atom in nine of ten, but about one magnetic run in fifty ended in another state."}, "notes": ["A learned potential took the relaxation's first steps, and DFT finished it. No distortion of lower symmetry was looked for, except any that an order of spins or orbitals brings, so the crystal may be unstable against one.", "The hull is built from a list of measured and predicted phases of these elements, in the same method. Most of those were relaxed by a learned potential and then loosely by DFT, which in a few left the potential's cell as it was.", "In our tests the cohesive energies of 22 transition metals missed by 0.4 eV per atom on average, and a compound carries its elements' errors in proportion.", "The states at the Fermi level are averaged over about 0.1 eV.", "A label such as Al1 counts that element's sites, in the structure's order.", "Our list of phases has no other structure of this formula, so none was compared.", "r²SCAN puts the magnetic metals Cr, Fe and Co too low in energy beside many of their compounds, so one that has been made can seem unstable, most of all where that element is among its competing phases. In our tests, the formation energies of CoSb, Co₂P, Zr₂Co, HfCo₂, FeGe, FeSi and Cr₃Si lay about 0.1 to 0.2 eV per atom above measured ones, but those of Pt's alloys with Cr or Fe (CrPt₃, FePt, FePt₃ and Fe₃Pt) lay about as far below.", "r²SCAN can give a metal moments that are too large, or that the real one lacks, and can choose the wrong order."], "structure": {"cell": {"a": 5.204, "b": 12.764, "c": 7.03, "beta": 111.35}, "sites": [["Y", "2a", 0, 0, 0], ["Cr", "2d", 0, 0.5, 0.5], ["Al", "2c", 0, 0, 0.5], ["Al", "4e", 0.25, 0.25, 0], ["Al", "8j", 0.1065, 0.392, 0.2234], ["Al", "8j", 0.194, 0.1731, 0.3603]], "relaxed_in": "r²SCAN", "before_relaxation": {"source": "a calculated one from the Alexandria database", "space_group": "C2/m", "cell": {"a": 5.211, "b": 12.719, "c": 7.088, "beta": 110.79}, "sites": [["Y", "2a", 0, 0, 0], ["Cr", "2d", 0, 0.5, 0.5], ["Al", "2c", 0, 0, 0.5], ["Al", "4e", 0.25, 0.25, 0], ["Al", "8j", 0.1061, 0.393, 0.2238], ["Al", "8j", 0.199, 0.1721, 0.3621]]}}, "values": {"formation_energy_eV_per_atom": -0.158, "energy_above_hull_meV_per_atom": 48, "cohesive_energy_eV_per_atom": 3.78, "band_gap_eV": 0.0, "states_at_fermi_level_per_eV_per_atom": 0.39, "unenhanced_sommerfeld_coefficient_mJ_per_K2_per_mol_of_atoms": 0.92, "density_g_per_cm3": 3.34, "volume_Å3_per_atom": 16.73, "magnetic_order": "antiferromagnetic", "kind_of_order_is_decided_in_this_method": true, "net_moment_μB_per_formula_unit": 0.0, "dimensions_of_bonding": 3, "is_polar": false, "nearest_neighbours_Å": {"Al–Al": 2.6, "Cr–Al": 2.6, "Y–Al": 3.23}, "neighbours": {"Y": "18 Al at 3.23 to 3.51 Å and 2 Cr at 3.53 Å", "Cr": "10 Al (6 at 2.60 and 4 at 2.69 Å) and 2 Y at 3.53 Å [icosahedron]", "Al1": "2 Cr at 2.60 Å, 8 Al (4 at 2.64 and 4 at 2.75 Å) and 2 Y at 3.51 Å [icosahedron]", "Al2": "10 Al at 2.60 to 2.91 Å and 2 Y at 3.45 Å [icosahedron]", "Al3": "1 Cr at 2.60 Å, 9 Al at 2.64 to 2.97 Å and 2 Y at 3.27 and 3.30 Å [distorted icosahedron]", "Al4": "12 Al at 2.69 to 3.29 Å, 1 Cr at 2.69 Å and 1 Y at 3.23 Å"}, "lowest_mixture_of_other_formulas": [{"formula": "Al", "share_of_atoms": 0.385}, {"formula": "CrAl3", "space_group": "I4/mmm", "share_of_atoms": 0.308, "formation_energy_eV_per_atom": -0.201, "structure_is_from": "the Materials Project"}, {"formula": "YAl3", "space_group": "P6_3/mmc", "share_of_atoms": 0.308, "formation_energy_eV_per_atom": -0.468, "structure_is_from": "the Materials Project"}], "energy_above_that_mixture_meV_per_atom": 48}, "notes_on_the_results": {"notes": ["The formation energy is relative to hcp Y (ferromagnetic in r²SCAN, unlike the real metal; the moments lower that metal by about 40 meV per Y atom), antiferromagnetic bcc Cr and fcc Al."]}, "run_times": {"relaxation_and_ground_state": ["The learned potential PET-OMat, first guess at the structure, which DFT may not use (13 atoms): 7 s on 4 vCPUs (Intel Xeon).", "r²SCAN single point (13 atoms, 48 k-points, spin-polarised): 14 s on 4 vCPUs (AMD EPYC).", "r²SCAN single point, 17 runs: from 6 s (13 atoms, 240 k-points, light settings) to 25 s (26 atoms, 240 k-points, spin-polarised) on 16 vCPUs (AMD EPYC), summing to 4.4 min.", "r²SCAN relaxation, 5 runs (spin-polarised): from 15 s (13 atoms, 192 k-points, 5 steps) to 41 s (26 atoms, 240 k-points, 4 steps) on 16 vCPUs (AMD EPYC), summing to 2.0 min.", "r²SCAN single point with band energies (26 atoms, 240 k-points, bands at 188 k-points, spin-polarised): 49 s on 16 vCPUs (AMD EPYC).", "Together these used 2.0 vCPU-hours."]}}